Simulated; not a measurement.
{"formula": "KCrVBr6", "space_group": "P-31c", "property": "band gap", "method": {"name": "HSE06, without phonons or spin–orbit coupling", "program": "dft", "known_error": "In our tests on 44 magnetic insulators of 3d metals, HSE06 missed the measured gap, mostly an edge of absorption, by 0.7 eV on average, and was usually too wide."}, "notes": ["HSE06 can hold up moments and open a false gap in a compound that is really a metal, as many with one d electron or a mixed valence are.", "The remaining notes are on the crystal's structure and ground state.", "r²SCAN+U+rVV10 can choose the wrong magnetic order, or give one to a crystal that really has none."], "caution": "The crystal's structure or ground state is in some doubt; see the notes after the results.", "values": {"band_gap_eV": 1.82, "gap_type": "direct", "valence_top_at": "M", "conduction_bottom_at": "M", "least_direct_gap_eV": 1.82, "sizes_of_the_largest_moments_within_atomic_spheres_μB": {"Cr": 2.97, "V": 2.57}}, "structure": {"cell": {"a": 6.652, "c": 14.245}, "sites": [["K", "2b", 0, 0, 0], ["Cr", "2c", "1/3", "2/3", 0.25], ["V", "2d", "2/3", "1/3", 0.25], ["Br", "12i", 0.0115, 0.3696, 0.1474]], "relaxed_in": "r²SCAN+U+rVV10 (U = 1 eV on Cr and 1 eV on V)", "starting_structure": "a calculated one from the Alexandria database"}, "ground_state": {"method": "r²SCAN+U+rVV10", "program": "dft", "energy_above_hull_meV_per_atom": 28, "band_gap_eV": 0.94, "magnetic_order": "ferromagnetic", "kind_of_order_is_decided_in_this_method": false}, "notes_on_the_results": {"notes": ["Both edges belong to the majority spin.", "The remaining notes are on the crystal's structure and ground state.", "The magnetic order is undecided, since the lowest states are too close to rank with confidence."]}, "run_times": {"this_property": ["HSE06 single point (18 atoms, 32 k-points, spin-polarised): 35 s on 16 vCPUs (AMD EPYC)."]}}